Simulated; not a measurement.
{"formula": "YSi", "space_group": "Pnma", "property": "relaxed structure and formation energy", "method": {"name": "r²SCAN", "program": "dft", "known_error": "On alloys and other crystals with few anions or none in our tests, it missed measured formation enthalpies by 0.05 eV per atom and volumes by 1.5% on average. Its competing phases and elements may have used one too. Put on one zero, their energies agreed within 0.13 meV per atom in nine of ten, but about one magnetic run in fifty ended in another state."}, "notes": ["A learned potential took the relaxation's first steps, and DFT finished it. No distortion of lower symmetry was looked for, except any that an order of spins or orbitals brings, so the crystal may be unstable against one.", "The hull is built from a list of measured and predicted phases of these elements, in the same method. Most of those were relaxed by a learned potential and then loosely by DFT, which in a few left the potential's cell as it was.", "In our tests the cohesive energies of 22 transition metals missed by 0.4 eV per atom on average, and a compound carries its elements' errors in proportion.", "The states at the Fermi level are averaged over about 0.1 eV.", "The formation energy is relative to hcp Y (ferromagnetic in r²SCAN, unlike the real metal; the moments lower it by about 40 meV per atom) and diamond Si."], "values": {"formation_energy_eV_per_atom": -0.901, "energy_above_hull_meV_per_atom": 0, "cohesive_energy_eV_per_atom": 5.3, "band_gap_eV": 0.0, "states_at_fermi_level_per_eV_per_atom": 0.45, "unenhanced_sommerfeld_coefficient_mJ_per_K2_per_mol_of_atoms": 1.07, "density_g_per_cm3": 4.47, "volume_Å3_per_atom": 21.71, "magnetic_order": "none", "dimensions_of_bonding": 3, "is_polar": false, "nearest_neighbours_Å": {"Si–Si": 2.48, "Y–Si": 2.95}, "neighbours": {"Y": "7 Si at 2.95 to 3.16 Å and 6 Y (4 at 3.62 and 2 at 3.67 Å)", "Si": "2 Si at 2.48 Å (101° apart) and 7 Y at 2.95 to 3.16 Å"}, "lowest_mixture_of_other_formulas": [{"formula": "Y11Si10", "space_group": "I4/mmm", "share_of_atoms": 0.768, "formation_energy_eV_per_atom": -0.835, "structure_is_by_analogy": true}, {"formula": "Y8Si11", "space_group": "Imm2", "share_of_atoms": 0.232, "formation_energy_eV_per_atom": -0.786, "structure_is_from": "OQMD"}], "energy_above_that_mixture_meV_per_atom": -78}, "measured": ["Measured on YSi (Cmcm): band gap 0 eV (metallic, no gap).", "Measured on YSi (Cmcm): density 4.53 g/cm³ (X-ray).", "Measured on YSi (Cmcm): density 4.515 g/cm³ (X-ray).", "Measured on YSi (Bf, Cmcm): density 4.5 g/cm³.", "Measured on YSi (Cmcm): formation enthalpy -135 kJ/mol (298 K).", "Measured on YSi (Cmcm): formation enthalpy -135 kJ/mol, or -0.698 eV/atom (298 K)."], "structure": {"cell": {"a": 7.922, "b": 3.841, "c": 5.707}, "sites": [["Y", "4c", 0.1793, 0.25, 0.115], ["Si", "4c", 0.0375, 0.25, 0.6277]], "relaxed_in": "r²SCAN", "before_relaxation": {"source": "a calculated one from the Alexandria database", "space_group": "Pnma", "cell": {"a": 7.919, "b": 3.845, "c": 5.702}, "sites": [["Y", "4c", 0.1799, 0.25, 0.1155], ["Si", "4c", 0.0374, 0.25, 0.6285]]}}, "notes_on_the_results": {"notes": ["Another structure of this formula, one from the Materials Project in space group Cmcm, lies 1 meV per atom above the crystal, which counts as a tie, and has nearly the same volume.", "The relaxed crystal is itself among the listed phases, one built by analogy with a form of TbSi.", "No lower state came from starting with parallel spins."]}, "run_times": {"relaxation_and_ground_state": ["The learned potential PET-MAD, first guess at the structure, which DFT may not use (8 atoms): 10 s on 4 vCPUs (Intel Xeon).", "r²SCAN single point, 5 runs (8 atoms): from 6 s (200 k-points, light settings) to 12 s (540 k-points) on 4 vCPUs (AMD EPYC), summing to 47 s.", "r²SCAN relaxation (8 atoms, 240 k-points, 5 steps): 7 s on 16 vCPUs (AMD EPYC).", "r²SCAN single point with band energies (8 atoms, 240 k-points, bands at 212 k-points): 6 s on 16 vCPUs (AMD EPYC).", "Together these used 7.3 vCPU-minutes."]}}